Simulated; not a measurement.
{"formula": "K2C2O4·H2O", "space_group": "C2/c", "property": "orbital make-up of the electronic states", "method": {"name": "r²SCAN, with Löwdin's projections of the states", "program": "our DFT code", "known_error": "In our tests on 61 crystals, our DFT code and VASP agreed within 0.05 eV on a centre and 1 point on a share nine times in ten, but another choice of orbitals often changes a share by 10 to 60% of itself, and typically moves a centre by 0.1 eV, or by 0.3 for an early metal's d and 0.7 for a metal's p."}, "notes": ["Our DFT code projects the states on free atoms' orbitals, made orthogonal by Löwdin's method, and our own script averages over energy, so counts and shares are approximate.", "A shell's centre is the mean energy of the middle 80% of its filled states, over all its element's atoms, and its marks are the means around their 10% and 90% points. Its count includes its share of the bonds, so a formally empty shell has one too.", "Energies are from the valence-band top, and states are counted down to −12 eV, or −17 for K 3p. A shell may have gaps between its marks, so its centre is a mean and needn't be a level. Weight in a distant band can pull a mark far out, and the centre too.", "The shares of the highest filled and the lowest empty state are means over any states that are degenerate with them. Those within 0.3 eV can differ, since a flatter band nearby can outweigh that state.", "The rest of the states lies in shells that aren't named, such as most elements' outer s, or in no orbital, as between the atoms. Most metals' empty p shells aren't projected on, so their neighbours' counts and shares take in part of that weight.", "The remaining notes are on the crystal's structure and ground state.", "The gap in r²SCAN is typically 20 to 30% too narrow, by our tests."], "caution": "Some of these results are doubtful; see the notes after them.", "structure": {"cell": {"a": 8.907, "b": 6.318, "c": 10.511, "beta": 109.75}, "sites": [["K", "8f", 0.1365, 0.1603, 0.1346], ["H", "8f", 0.0354, 0.4168, 0.691], ["C", "8f", 0.2302, 0.3244, 0.5523], ["O", "4e", 0, 0.4891, 0.25], ["O", "8f", 0.1167, 0.2665, 0.5904], ["O", "8f", 0.1857, 0.0139, 0.4084]], "relaxed_in": "r²SCAN", "starting_structure": "a calculated one from the Materials Project"}, "values": {"filled_shells": {"K 3p": {"electrons_per_atom": 6.0, "centre_eV": -11.5, "lower_mark_eV": -11.6, "upper_mark_eV": -11.4}, "H 1s": {"electrons_per_atom": 0.4, "centre_eV": -7.09, "lower_mark_eV": -8.0, "upper_mark_eV": -4.1}, "C 2p": {"electrons_per_atom": 1.9, "centre_eV": -6.12, "lower_mark_eV": -10.3, "upper_mark_eV": -2.8}, "O 2p": {"electrons_per_atom": 4.8, "centre_eV": -3.07, "lower_mark_eV": -6.8, "upper_mark_eV": -0.4}}, "shares_within_0.3_eV_of_the_valence_band_top_percent": {"O 2p": 89, "C 2p": 5, "the rest": 6}, "shares_within_0.3_eV_of_the_conduction_band_bottom_percent": {"O 2p": 47, "C 2p": 47, "the rest": 6}, "shares_of_the_highest_filled_state_percent": {"O 2p": 91, "C 2p": 4, "the rest": 5}, "shares_of_the_lowest_empty_state_percent": {"C 2p": 47, "O 2p": 44, "the rest": 9}}, "ground_state": {"method": "r²SCAN", "program": "our DFT code", "energy_above_hull_meV_per_atom": 46, "magnetic_order": "none"}, "notes_on_the_results": {"notes": ["What a shell has below the lowest energy that is counted, as in the 2s bands of N, O and F, is left out, so its count can be short. That limit may run through a band here, so the marks and centres of C 2p may depend on it.", "The highest energy at which K 3p holds most of the states is −11.34 eV, and the next band begins 1.00 eV above that."]}, "run_times": {"this_property": ["Our DFT code, r²SCAN single point with density of states (22 atoms, 5×5×5 k-mesh, 11×11×11 k-mesh for the density of states): 60 s on 16 vCPUs (AMD EPYC)."]}}